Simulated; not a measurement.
{"formula": "CaIrInSn", "space_group": "Amm2", "property": "Bader charges", "method": {"name": "r²SCAN, with Bader's analysis of the density", "program": "our DFT code", "known_error": "In our tests on over 100 crystals, our DFT code's and VASP's mean charges of an element differed by 0.01 e in the median, and by about 0.3 e at most, in perchlorates, where our DFT code's match a calculation with all the electrons."}, "notes": ["A Bader charge is not an oxidation state: in a salt it's usually smaller, and in an alloy it also counts how the atoms share the space.", "Our own script averages the atoms' charges, and gives any maximum of the density on a bond between two like atoms of a non-metal or metalloid to those atoms.", "Electrons between the atoms, as in an electride, count as an atom's unless the density has a maximum there.", "The values leave out spin–orbit coupling."], "structure": {"cell": {"a": 7.695, "b": 4.35, "c": 10.672}, "sites": [["Ca", "2a", 0, 0, 0], ["Ca", "2b", 0.5, 0, 0.134], ["Ir", "2a", 0, 0, 0.2783], ["Ir", "2b", 0.5, 0, 0.8513], ["In", "4c", 0.3007, 0, 0.423], ["Sn", "4c", 0.2009, 0, 0.7171]], "relaxed_in": "r²SCAN", "starting_structure": "a calculated one from the Open Quantum Materials Database"}, "values": {"mean_charges_e": {"Ca": 1.4, "Ir": -1.61, "In": 0.16, "Sn": 0.05}, "mean_basin_volumes_Å3": {"Ca": 14.0, "Ir": 27.2, "In": 23.1, "Sn": 25.0}}, "ground_state": {"method": "r²SCAN", "program": "our DFT code", "energy_above_hull_meV_per_atom": 0, "magnetic_order": "none"}, "run_times": {"this_property": ["Our DFT code, r²SCAN single point with Bader charges (8 atoms, 540 k-points): 42 s on 4 vCPUs (AMD EPYC)."]}}